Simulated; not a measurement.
{"material": "amorphous SiO₂/largely crystalline HfO₂ with an oxide layer of 75% Ga and 25% Nd", "family": "dipole layers between amorphous silica and largely crystalline hafnia", "design": {"dopant": "Ga", "codopant": "Nd", "share": 25}, "added_cations_1e14_per_cm2": {"Ga": 5.44, "Nd": 1.81}, "method": "Learned potentials made this structure. NEP89 quenched the two films, and PET-MAD relaxed them, and then, with every mass set to 25 u, melted the middle of the stack at 5000 K, held it at 3200 K for 4.5 ps, cooled it to 1400 K in 9 ps and then to 100 K, and relaxed it. r²SCAN in our DFT code at 500 eV (PAW, Γ point, dipole correction) then relaxed it for up to 12 steps, towards 0.12 eV/Å. Atoms tagged 0 stayed where the potentials put them, and those tagged 2 moved as one body. The undoped stacks' and crystalline oxides' values were calculated beforehand in our DFT code, with the same PAW files. A threshold shift is the vacuum step of a blank, which is the same stack with a layer of HfO₂, less this stack's. The learned potential is poor for open 4f shells, so it melted La in place of Nd, and only the DFT relaxation tells the two apart. There Nd is trivalent, with its 4f electrons held in the core, so their levels are left out of the gap.", "check_against_measurements": "This method missed its check: for six elements, differences between mean shifts were 0.32 V off, where 0.25 was allowed and predicting no change gives 0.44. That supports a large change's direction, and not its size. The other quantities are unchecked. No measured shift was compared for Ga. No measured shift was compared for Nd.", "limits": "There is no silicon channel, gate metal or fixed charge, and the layer was put at the interface by hand. The potentials have no explicit long-range electrostatics. PET-MAD's energies favour large dipoles more than r²SCAN's do, so it probably exaggerates differences between layers. The slab's free faces can set its gap. The melt's height is fixed by an assumed volume for each oxide, which the added thickness mostly repeats.", "note": "This is one small glass. Its step scatters from glass to glass by 0.6 to 1.2 V, depending on the layer, so only the mean of many is a prediction. A state's shares are as our DFT code divides it among the atoms, and another division would give other shares.", "caution": "Some of these results are doubtful; see the notes after them.", "zero_of_the_shifts": "The blank only adds HfO₂ to HfO₂, which should shift nothing, yet its vacuum step lies 0.26 ± 0.05 V from that of the stack with no layer, for an unknown cause. So the zero of these shifts is unsure by about that much, and those from the blank were mostly more negative than the measured ones. This layer's mean shift is negative from the blank and positive from the stack with no layer, so the calculation doesn't show which way it moves a threshold.", "threshold_shift_of_all_cells_V": {"mean": -0.177, "standard_error": 0.075, "cells": 128, "mean_from_the_stack_with_no_layer": 0.088}, "r2SCAN": {"vacuum_step_hafnia_less_silica_eV": -0.949, "slab_gap_eV": 3.883, "highest_filled_state_shares": {"Si": 0.01, "O": 0.94, "Hf": 0.01, "Nd": 0.02, "Ga": 0.03}, "lowest_empty_state_shares": {"Si": 0.02, "O": 0.52, "Hf": 0.22, "Nd": 0.04, "Ga": 0.21}, "threshold_shift_V": -0.657, "largest_force_left_eV_per_angstrom": 0.09, "dopants": {"Ga": {"effective_coordination_number": 4.36, "oxygen_bond_angstrom": 1.89, "share_of_its_oxygens_on_Si": 0.21, "share_of_its_oxygens_on_Hf": 0.79}, "Nd": {"effective_coordination_number": 4.97, "oxygen_bond_angstrom": 2.342, "share_of_its_oxygens_on_Si": 0.5, "share_of_its_oxygens_on_Hf": 0.58}}, "Si_O_Si_bridges": 43, "oxygens_on_one_Si": 10, "O_O_bonds": 0}, "structure_from_the_learned_potentials": {"cell_angstrom": [10.5, 10.5, 29.0], "elements": "Si Si O O Si O O Si O Si Si Si O O O O Si Si O O O O Si O O O O O Si O Si O O O O O Si O Si O Si O O O O O O O O O Si O Si Si Si Si O Si O O O O O Si Si O O O O O O Si O Hf O Hf O O O O O O O O O Hf O Hf Hf O O O O O O Hf Hf O Hf Hf O O O O O O Hf Hf O Hf Hf Hf O O Hf O Hf O O Hf O Hf O O Hf Hf O Hf O O O O O O Hf O O O O Hf O Hf O O O Nd O O Ga O O O Ga O O O Ga Ga O O Ga O Ga Nd", "tags": "01100001000110100010110101011010010101101011100000010111000111101101010122212111112121121221121211112112222111212221222222221211222111221122111111111111111111111111", "positions_angstrom": [[4.136, 7.156, 6.433], [9.835, 0.137, 10.386], [5.974, 0.803, 10.41], [8.192, 3.64, 8.752], [0.783, 10.255, 6.085], [3.46, 0.611, 9.118], [5.888, 6.121, 8.652], [4.051, 7.667, 14.226], [10.328, 5.417, 8.03], [1.398, 2.364, 6.579], [1.23, 7.497, 6.004], [6.555, 4.717, 15.142], [0.072, 9.24, 10.8], [1.045, 3.868, 6.155], [2.052, 3.31, 9.579], [9.166, 0.664, 8.95], [3.33, 0.616, 7.51], [4.938, 7.411, 9.049], [5.33, 7.553, 13.258], [4.761, 0.127, 6.971], [3.954, 0.429, 16.987], [7.699, 8.347, 14.24], [5.347, 4.935, 7.63], [3.7, 0.232, 11.706], [4.253, 4.158, 8.539], [1.878, 7.329, 16.676], [7.31, 9.97, 7.186], [1.502, 6.435, 9.786], [8.852, 6.709, 11.126], [4.71, 5.647, 6.314], [8.574, 3.699, 10.309], [0.608, 2.029, 7.96], [0.932, 1.259, 5.45], [0.647, 1.112, 10.456], [3.703, 7.352, 7.992], [3.273, 5.09, 11.072], [5.804, 9.42, 7.255], [4.214, 2.675, 10.802], [6.961, 7.278, 13.358], [8.168, 1.87, 6.805], [0.714, 2.443, 9.54], [9.794, 10.191, 6.682], [8.55, 0.276, 11.365], [7.653, 2.694, 11.171], [2.064, 7.678, 11.914], [0.265, 6.257, 5.561], [1.03, 7.616, 7.634], [5.348, 8.243, 6.187], [2.071, 10.156, 7.104], [5.714, 8.797, 8.758], [7.937, 3.423, 7.178], [10.145, 3.378, 10.278], [8.584, 0.428, 7.429], [0.566, 8.382, 12.13], [3.488, 3.857, 9.942], [2.711, 6.685, 10.816], [6.418, 3.913, 7.001], [10.377, 4.962, 6.468], [2.784, 7.264, 5.577], [4.148, 7.364, 10.448], [10.05, 7.091, 12.163], [7.147, 5.808, 14.084], [8.486, 5.149, 10.982], [0.256, 6.779, 8.799], [4.35, 1.015, 10.476], [7.483, 7.303, 11.785], [2.973, 2.084, 6.88], [9.411, 7.197, 9.631], [0.846, 8.879, 5.234], [3.092, 6.348, 14.108], [8.918, 4.305, 6.223], [7.176, 1.162, 11.515], [3.608, 0.352, 23.702], [10.228, 7.35, 22.238], [6.094, 2.1, 21.938], [5.936, 3.914, 18.21], [6.092, 5.599, 21.945], [4.719, 7.38, 20.164], [4.161, 2.829, 17.748], [9.419, 0.78, 14.841], [7.532, 4.077, 19.45], [4.833, 5.872, 18.025], [0.842, 9.098, 21.946], [9.937, 0.262, 20.105], [0.84, 5.6, 21.951], [8.878, 5.595, 19.661], [6.51, 3.32, 14.322], [2.315, 2.101, 23.33], [3.253, 5.787, 16.297], [8.856, 3.849, 23.707], [8.817, 2.105, 21.742], [2.633, 3.903, 15.481], [6.922, 8.95, 17.943], [3.57, 2.107, 21.746], [7.47, 7.037, 19.37], [10.227, 3.85, 22.235], [3.274, 2.244, 19.598], [9.83, 9.006, 17.999], [2.836, 1.983, 16.24], [8.39, 2.002, 19.531], [6.092, 9.099, 21.943], [7.405, 0.182, 19.687], [6.646, 2.05, 18.319], [3.568, 9.098, 21.749], [3.606, 3.849, 23.704], [8.814, 5.599, 21.75], [2.314, 5.598, 23.335], [3.188, 9.186, 19.739], [3.397, 9.221, 14.306], [8.517, 8.97, 19.554], [2.314, 9.098, 23.333], [0.559, 0.442, 18.408], [8.856, 0.352, 23.697], [8.855, 7.35, 23.708], [7.563, 9.098, 23.331], [9.931, 7.421, 20.13], [10.231, 0.35, 22.23], [6.415, 3.848, 23.756], [3.565, 5.599, 21.748], [7.565, 2.101, 23.327], [3.605, 7.349, 23.703], [4.98, 0.35, 22.232], [6.417, 0.352, 23.756], [1.165, 3.848, 23.762], [3.415, 5.633, 19.662], [7.563, 5.598, 23.333], [4.338, 1.686, 14.548], [2.988, 9.13, 16.54], [1.168, 0.351, 23.756], [1.165, 7.352, 23.766], [6.415, 7.35, 23.759], [2.176, 7.262, 19.675], [2.121, 0.554, 19.826], [2.381, 5.087, 17.957], [4.977, 3.849, 22.231], [8.817, 9.096, 21.748], [4.646, 0.39, 19.896], [4.789, 3.893, 20.045], [0.843, 2.102, 21.943], [4.978, 7.348, 22.232], [1.788, 9.239, 18.242], [5.831, 0.199, 18.077], [9.454, 1.58, 17.961], [2.217, 3.899, 20.103], [4.352, 7.628, 15.849], [3.849, 3.982, 13.543], [9.994, 3.724, 19.989], [0.615, 9.291, 13.438], [0.918, 4.077, 18.72], [6.564, 0.511, 16.107], [1.507, 0.234, 16.18], [10.365, 5.684, 18.262], [5.787, 7.486, 18.58], [1.975, 1.48, 13.949], [4.378, 8.822, 18.128], [7.084, 4.608, 16.658], [0.561, 0.397, 14.388], [3.414, 0.408, 13.456], [6.562, 0.892, 12.961], [4.952, 5.016, 15.311], [6.249, 1.534, 14.635], [1.598, 2.331, 17.994], [0.773, 7.431, 18.346], [8.458, 9.614, 15.874]]}, "structure_after_r2SCAN": {"cell_angstrom": [10.5, 10.5, 29.0], "elements": "Si Si O O Si O O Si O Si Si Si O O O O Si Si O O O O Si O O O O O Si O Si O O O O O Si O Si O Si O O O O O O O O O Si O Si Si Si Si O Si O O O O O Si Si O O O O O O Si O Hf O Hf O O O O O O O O O Hf O Hf Hf O O O O O O Hf Hf O Hf Hf O O O O O O Hf Hf O Hf Hf Hf O O Hf O Hf O O Hf O Hf O O Hf Hf O Hf O O O O O O Hf O O O O Hf O Hf O O O Nd O O Ga O O O Ga O O O Ga Ga O O Ga O Ga Nd", "tags": "01100001000110100010110101011010010101101011100000010111000111101101010122212111112121121221121211112112222111212221222222221211222111221122111111111111111111111111", "positions_angstrom": [[4.136, 7.156, 6.433], [9.844, 0.134, 10.363], [6.032, 0.861, 10.234], [8.192, 3.64, 8.752], [0.783, 10.255, 6.085], [3.46, 0.611, 9.118], [5.888, 6.121, 8.652], [4.115, 7.792, 13.968], [10.328, 5.417, 8.03], [1.398, 2.364, 6.579], [1.23, 7.497, 6.004], [6.654, 4.818, 14.827], [0.082, 9.232, 10.709], [1.045, 3.868, 6.155], [2.068, 3.285, 9.57], [9.166, 0.664, 8.95], [3.33, 0.616, 7.51], [4.938, 7.411, 9.049], [5.418, 7.844, 13.047], [4.761, 0.127, 6.971], [3.932, 0.498, 16.673], [7.839, 8.441, 14.026], [5.347, 4.935, 7.63], [3.805, 0.186, 11.603], [4.253, 4.158, 8.539], [1.934, 7.357, 16.369], [7.31, 9.97, 7.186], [1.496, 6.394, 9.778], [8.849, 6.753, 11.039], [4.71, 5.647, 6.314], [8.596, 3.734, 10.297], [0.608, 2.029, 7.96], [0.932, 1.259, 5.45], [0.635, 1.132, 10.466], [3.703, 7.352, 7.992], [3.276, 5.078, 11.052], [5.804, 9.42, 7.255], [4.243, 2.681, 10.792], [7.008, 7.455, 13.142], [8.168, 1.87, 6.805], [0.711, 2.452, 9.539], [9.794, 10.191, 6.682], [8.555, 0.255, 11.326], [7.689, 2.706, 11.14], [2.042, 7.728, 11.843], [0.265, 6.257, 5.561], [1.03, 7.616, 7.634], [5.348, 8.243, 6.187], [2.071, 10.156, 7.104], [5.714, 8.797, 8.758], [7.937, 3.423, 7.178], [10.169, 3.424, 10.263], [8.584, 0.428, 7.429], [0.546, 8.403, 12.066], [3.492, 3.848, 9.928], [2.7, 6.683, 10.808], [6.418, 3.913, 7.001], [10.377, 4.962, 6.468], [2.784, 7.264, 5.577], [4.144, 7.341, 10.441], [10.036, 7.109, 12.094], [7.152, 5.947, 13.779], [8.476, 5.189, 10.949], [0.256, 6.779, 8.799], [4.414, 1.025, 10.407], [7.487, 7.446, 11.562], [2.973, 2.084, 6.88], [9.4, 7.23, 9.556], [0.846, 8.879, 5.234], [3.271, 6.411, 13.773], [8.918, 4.305, 6.223], [7.201, 1.167, 11.389], [3.736, 0.444, 23.33], [10.355, 7.442, 21.866], [6.222, 2.192, 21.566], [6.035, 3.995, 17.837], [6.219, 5.691, 21.573], [4.881, 7.424, 19.81], [4.254, 2.908, 17.391], [9.407, 0.975, 14.503], [7.628, 4.193, 19.077], [4.948, 5.956, 17.665], [0.97, 9.19, 21.574], [10.0, 0.382, 19.757], [0.968, 5.692, 21.58], [8.969, 5.687, 19.288], [6.563, 3.453, 13.94], [2.442, 2.193, 22.958], [3.338, 5.842, 15.987], [8.984, 3.941, 23.335], [8.945, 2.197, 21.371], [2.702, 4.008, 15.15], [6.899, 9.061, 17.587], [3.698, 2.199, 21.374], [7.595, 7.142, 18.96], [10.355, 3.942, 21.863], [3.364, 2.323, 19.245], [9.673, 9.454, 17.548], [2.858, 2.091, 15.928], [8.457, 2.118, 19.205], [6.22, 9.191, 21.571], [7.456, 0.281, 19.335], [6.707, 2.145, 18.018], [3.696, 9.19, 21.378], [3.733, 3.941, 23.333], [8.942, 5.691, 21.378], [2.441, 5.69, 22.963], [3.182, 9.296, 19.417], [3.369, 9.295, 14.09], [8.577, 9.107, 19.163], [2.441, 9.19, 22.961], [0.556, 0.553, 18.022], [8.984, 0.444, 23.325], [8.982, 7.442, 23.336], [7.69, 9.19, 22.959], [10.085, 7.56, 19.66], [10.358, 0.442, 21.858], [6.543, 3.94, 23.384], [3.693, 5.691, 21.376], [7.692, 2.193, 22.955], [3.733, 7.441, 23.331], [5.108, 0.442, 21.86], [6.545, 0.444, 23.384], [1.293, 3.94, 23.39], [3.579, 5.688, 19.323], [7.69, 5.69, 22.961], [4.392, 1.847, 14.3], [2.962, 9.187, 16.272], [1.295, 0.443, 23.384], [1.292, 7.444, 23.394], [6.542, 7.442, 23.387], [2.338, 7.302, 19.415], [2.184, 0.647, 19.4], [2.49, 5.165, 17.656], [5.104, 3.941, 21.859], [8.944, 9.188, 21.376], [4.699, 0.498, 19.561], [4.914, 3.978, 19.676], [0.97, 2.194, 21.571], [5.105, 7.44, 21.86], [1.676, 9.209, 17.986], [5.841, 0.315, 17.766], [9.536, 1.828, 17.644], [2.328, 3.972, 19.779], [4.394, 7.714, 15.585], [4.007, 4.062, 13.302], [10.096, 3.844, 19.677], [0.58, 9.337, 13.349], [1.016, 4.134, 18.397], [6.568, 0.66, 15.826], [1.478, 0.303, 15.939], [10.477, 5.713, 17.911], [5.865, 7.582, 18.216], [2.022, 1.544, 13.769], [4.345, 8.9, 17.833], [7.253, 4.651, 16.303], [0.558, 0.507, 14.177], [3.478, 0.496, 13.309], [6.506, 0.881, 12.788], [5.06, 5.059, 15.087], [6.295, 1.697, 14.379], [1.662, 2.459, 17.639], [0.975, 7.346, 18.107], [8.422, 9.839, 15.584]]}, "notes_on_the_results": {"known_limit": "Where our DFT code holds a lanthanide's 4f shell in the core, it uses pslibrary's PAW files with an added f projector. That projector was set by agreement with VASP, so a repeat in VASP isn't wholly independent. "}, "run_times": ["melt and quench of 2 cells with the learned potential PET-MAD, 64 runs (164 atoms): 2,640 to 5,559 s each on 4 vCPUs (AMD EPYC, Intel Xeon).", "r²SCAN relaxation in our DFT code, 128 runs (164 atoms): 117 to 1,167 s each on 16 vCPUs (AMD EPYC, Intel Xeon).", "HSE06 single point in our DFT code, 4 runs (164 atoms): 481 to 775 s each on 16 vCPUs (AMD EPYC, Intel Xeon)."]}